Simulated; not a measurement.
{"film": "amorphous InGaZnO₄ of low density (5.53 g/cm³)", "defect": "one added H", "series": "Added H atoms in amorphous InGaZnO₄ of low density (5.53 g/cm³), from site to site", "method": "Plane-wave PAW DFT in our DFT code, at the one k-point (¼, ¼, ¼) and at the film's own fixed lattice. r²SCAN found the structures, with the middle of a smooth cutoff at 330 eV in the searches and then at 540 eV. HSE06, DD-PBE0 and HISS are single points at those structures, at 510 eV. DD-PBE0 has 1/ε∞ = 0.292 of exact exchange, by the film's calculated ε∞, and HISS is a double range-separated hybrid. An even number of electrons was relaxed without spin, and then tested for a lower magnetic state in r²SCAN, but in the hybrids only at saddles with a narrow gap. \"HSE06, relaxed\" is no single point, but has each structure converged again in HSE06. At each charge DFT relaxed starting structures about the site, and for a full shell that stayed there a learned potential proposed more. The lowest form at the site was taken, which needn't be the lowest in the cell. Where hops were searched, it then settled, step by step, into any lower minimum that it reaches with its electrons kept, either over less than 0.2 eV or, if that minimum is no hop away, by a way no higher than its lowest hop. Values are for the settled form unless they say otherwise. H was searched throughout one sphere, of radius 3.5 Å about an O, so its forms lie at different places. At +1 it's a hydroxyl. At −1 it was searched as H⁻ on metal, and separately as a hydroxyl beside two electrons that metals trap within 4.2 Å of the H, and a level takes the lower of those in each method unless it says otherwise. That second search mostly began by drawing two metals together as the O between them made way. It had no learned potential, hops or settling, so how fast its form arises is unknown, and charge 0 wasn't started from it. A formation energy has the Fermi level at the conduction edge, counts O from ½O₂ and H from ½H₂ at rest, and has Kumagai and Oba's correction for a charge's images. A level (q/q′) is the Fermi level at which those charges tie. Levels are counted from the same method's conduction edge in the perfect cell, with its atoms at rest, so a negative one is in the gap and a positive one in the band. That edge is at Γ, from a 2×2×2 mesh. Electrons that spread over more than a quarter of the atoms are the band's, and give no value. Atoms' shares and charges, lengths and harmonic wavenumbers are r²SCAN's. A free energy adds the ideal gas and three modes for each atom that comes or goes, and no other change in the film's vibrations or edges. To see whether the glass itself had relaxed, each full shell's form was undone, with any missing O put back in the best of up to 25 holes. A form one hop away wasn't, and may include such a gain. It's the end of one of the lowest few hops, and others may end lower. In, Ga and Zn count as bonded to O within 2.65, 2.35 and 2.5 Å, and to H within 2.45, 2.2 and 2.25. A bond to O is broken or made if it passes that by 0.15 Å on both sides. Coordinates are in Å from the O, the vacant site, the H or the middle of two H.", "film's_making": "The film is modelled by 8 cubic, periodic and stoichiometric cells of 168 atoms, with no surface and no hydrogen of their own. A learned potential cooled each from a melt, at 10 K/ps from 1,900 to 700 K, in a swollen box that it then released, which left it less dense, with wider voids. r²SCAN relaxed the cells to zero pressure, though a cube keeps a shear stress of about 1 GPa, and aged them: it put a vacancy (neutral, and +2) or a proton at each O, or a hydride beside each metal atom, relaxed, undid that and relaxed again, and kept any form that was over 0.04 eV lower with no O–O or metal–metal bond. A wider search can still find lower ones. A sputtered or ALD film isn't made so, and its structure may differ.", "known_errors": "At 34 sites r²SCAN's search was repeated with twice the effort and another seed. Of their 60 forms, 49 kept their energy within 0.05 eV. Seven came out lower, by up to 0.4 eV (about 30% of r²SCAN's gap), and four higher, by up to 0.75. Forms in five compositions were relaxed again in cells eight times as large, in r²SCAN at the lower cutoff and with no new search. Some bare vacancies then gave their electrons to the band, and fell by 0.4 to 1.5 eV (30% of r²SCAN's gap or more), so the small cell can hold forms that a film wouldn't. They were all three neutral ones whose filled level lay within 0.3 eV of the conduction edge, three of 13 from there to 0.7, and seven of nine at +1 within 0.6, but none of 13 deeper forms. With electrons kept at the defect, 39 levels moved by 0.05 eV (root mean square; 4% of that gap), and 81 formation energies by 0.06, but 20 others, in which more than five atoms move over 0.5 Å, by 0.18 (15%). At the same structures, 16 r²SCAN levels differed in VASP by 0.04 eV, and 40 formation energies by 0.07 (root mean squares; 3 and 5% of the gap). From each method's conduction edge, 29 levels lay on average 0.57 eV higher in r²SCAN than in the RPA with G₀W₀'s edge, and 0.40 higher in HSE06 (19 and 14% of G₀W₀'s gap). DD-PBE0's and HISS's differed from the RPA's by 2 and 5% of it (root mean squares), though their gaps are 17% wider. Those tests were made before the hydroxyl was searched at −1. With about twice the starts its energy stayed within 0.05 eV at 17 of 24 sites, fell at six, by up to 0.3 eV (about 25% of r²SCAN's gap), and rose at one, by 0.4. A site then also starts from the whole cell's other minima, which lowered about one in eight, by a median of 0.3 eV and up to 1.2. Others may be missed by as much. In cells eight times as large, 20 forms with two electrons trapped beside one H were relaxed again too. Five of the nine whose filled level lay over r²SCAN's conduction edge or within 0.3 eV of it gave them to the band, but none of 11 deeper ones. With their electrons kept, their levels moved by 0.05 eV (root mean square; 3% of r²SCAN's gap). With the hydroxyl, 13 r²SCAN levels differed in VASP by 0.02 eV (2% of the gap), and 11 lay on average 0.57 eV over the RPA's, HSE06's 0.36 over, DD-PBE0's 0.04 under and HISS's 0.06 over (19, 12, 1 and 2% of G₀W₀'s gap). The correction for images puts its whole charge at the H, which by a model of two point charges lowers its level by about 0.02 eV.", "lab_check": "We found no measured thermodynamic level or formation energy of this defect in an amorphous film, so those and their trends with composition are unchecked. r²SCAN and HSE06 make H a shallow donor in crystalline ZnO, In₂O₃ and β-Ga₂O₃, as H or muonium is observed to be, while DD-PBE0 and HISS put its (+1/−1) level 0.3 eV under β-Ga₂O₃'s conduction edge. In dense amorphous InGaZnO₄ each method makes the lowest H⁺ stabler than the lowest H⁻ up to the conduction edge, in all eight cells, and in HSE06 no neutral atom was stable at any of 58 sites, as measured carriers and muons imply. A hydroxyl beside two trapped electrons, which was searched after that check, is stabler than the cell's lowest H⁺ at the edge in one of them in DD-PBE0 and HISS, and in none in r²SCAN or HSE06. With no bar set, H⁻'s filled level there (at the 50 or so sites where it stood out from the valence band) was on average 27% shallower in HSE06 than a measured state that grows with H but may be OH's, and 3 to 6% deeper in HISS and DD-PBE0. Five of hydrogen's harmonic wavenumbers in crystalline ZnO and In₂O₃ were 5.3% from measured ones in r²SCAN (root mean square, with the stretches' anharmonicity taken out), which just misses our bar of 5%. HSE06's gap of amorphous InGaZnO₄ is 21% under measured ones, and DD-PBE0's and HISS's are 8 to 9% over.", "cell": {"atoms": "In24 Ga24 Zn24 O96", "side_Å": 13.14, "film's_density_g/cm³": 5.53}, "site": "cell 7, site 147, an O that was chosen at random, apart from its cell's others", "cell's_gap_eV": {"r²SCAN": 1.52, "HSE06": 2.67, "DD-PBE0": 3.78, "HISS": 3.57, "HSE06, relaxed": 2.71}, "calculated_static_permittivity_in_the_correction": 11.0, "charges": [{"charge": "+1", "starting_structures": "57, of which 13 went to another place or bonding", "hydrogen_is": "a hydroxyl", "hydrogen": [{"nearest_O_Å": 0.968, "next_O_Å": 2.69, "between_those_O_Å": 3.56, "nearest_O's_metals": "Zn at 1.97 Å (4 O), Ga at 2.21 Å (5 O), In at 2.25 Å (6 O)", "Bader_charge_e": 0.58}], "from_the_chosen_site_Å": 2.8, "film's_change": {"furthest_move": "O by 0.23 Å"}, "H's_wavenumbers_cm⁻¹": [3716, 802, 712], "of_which_the_images'_correction_in_r²SCAN_eV": 0.13, "to_add_for_a_free_energy_eV": {"for its H, against 0.05 bar of H₂": {"100 °C": 0.44}}}, {"charge": "0", "searched_without": "any start from the hydroxyl beside trapped electrons, which with one electron may be a form too, and the lowest", "starting_structures": "2, of which 1 gave electrons to the conduction band", "hydrogen_is": "H on metal", "hydrogen": [{"nearest_O_Å": 2.423, "its_metals": "Zn at 1.79 Å (4 O), Zn at 1.82 Å (4 O)", "Bader_charge_e": -0.14}], "from_the_chosen_site_Å": 2.58, "film's_change": {"furthest_move": "Zn by 0.21 Å"}}, {"charge": "−1", "starting_structures": "45, of which 6 went to another place or bonding and 5 gave electrons to the conduction band", "hydrogen_is": "H on metal", "hydrogen": [{"nearest_O_Å": 2.339, "its_metals": "Zn at 1.61 Å (3 O), Zn at 1.71 Å (4 O)", "Bader_charge_e": -0.41}], "from_the_chosen_site_Å": 2.93, "film's_change": {"furthest_move": "Zn by 0.72 Å", "move_over_0.5_Å": "1 Zn", "bonds_broken": "1 Zn–O"}, "H's_wavenumbers_cm⁻¹": [1746, 1093, 477], "highest_filled_Kohn–Sham_level_with_over_8%_on_H,_where_near_or_over_the_valence_edge_eV": {"HSE06": -1.6, "DD-PBE0": -2.66, "HISS": -2.33, "HSE06, relaxed": -1.7}, "of_which_the_images'_correction_in_r²SCAN_eV": 0.13, "to_add_for_a_free_energy_eV": {"for its H, against 0.05 bar of H₂": {"100 °C": 0.32, "250 °C": 0.44}}}, {"charge": "−1", "starting_structures": "89, of which 10 went to another place or bonding, 39 gave electrons to the conduction band and 2 trapped their charge elsewhere in the film", "hydrogen_is": "a hydroxyl", "hydrogen": [{"nearest_O_Å": 0.981, "next_O_Å": 1.74, "between_those_O_Å": 2.65, "nearest_O's_metals": "Zn at 1.97 Å (4 O), In at 2.19 Å (5 O), In at 2.43 Å (4 O)", "Bader_charge_e": 0.6}], "trapped_electrons": {"of_the_highest_filled_level": "In with 4 O has 25% (and gains 0.70 e)"}, "from_the_chosen_site_Å": 3.46, "film's_change": {"furthest_move": "O by 0.78 Å", "move_over_0.5_Å": "2 O and 1 In", "bonds_broken": "1 In–O", "bonds_made": "1 In–O"}, "H's_wavenumbers_cm⁻¹": [3383, 1109, 710], "trapped_electrons'_Kohn–Sham_level_eV": {"r²SCAN": 0.26, "HSE06": -0.05, "DD-PBE0": -0.85, "HISS": -0.22, "HSE06, relaxed": -0.45}, "of_which_the_images'_correction_in_r²SCAN_eV": 0.09, "to_add_for_a_free_energy_eV": {"for its H, against 0.05 bar of H₂": {"100 °C": 0.44}}, "relaxed_at_+1,_in_r²SCAN_at_the_lower_cutoff": {"over_the_form_given_at_+1_eV": 0.53}}], "level_(+1/−1)_from_the_conduction_edge_eV": {"r²SCAN": 0.82, "HSE06": 0.63, "DD-PBE0": 0.22, "HISS": 0.42}, "that_level_with_each_form_at_−1_eV": {"searched as H⁻ on metal": {"r²SCAN": 1.05, "HSE06": 0.88, "DD-PBE0": 0.43, "HSE06, relaxed": 0.84}, "searched as a hydroxyl beside two trapped electrons": {"r²SCAN": 0.82, "HSE06": 0.63, "DD-PBE0": 0.22, "HISS": 0.42}}, "stable_charge_at_the_conduction_edge,_before_any_hop": {"r²SCAN": "+1", "HSE06": "+1", "DD-PBE0": "+1", "HISS": "+1", "HSE06, relaxed": "+1"}, "those_methods_agree_on_it": true, "notes": ["In the second form at −1, in r²SCAN, HSE06 and HISS, the highest filled level lies over the conduction edge or within 0.3 eV of it, so in a larger cell the band may take its electrons.", "The second search at −1 passed over 2 of its lowest minima, as undoing such a one left the glass itself lower."], "note_on_the_runs": "A run of rough relaxations has up to four, with the time of all and the steps of the longest.", "run_times": ["rough r²SCAN relaxations of a search, in our DFT code, 32 runs (168 to 169 atoms): 50 to 584 s each on 8 vCPUs (AMD EPYC).", "relaxations with a learned potential, and not DFT, 2 runs (169 atoms): 3 to 6 s each on one shared H100.", "r²SCAN relaxation and single point, in our DFT code, 5 runs (168 to 169 atoms): 217 to 524 s each on 8 vCPUs (AMD EPYC).", "single points in HSE06, DD-PBE0, HISS, with the search for lower states, in our DFT code, 4 runs (168 to 169 atoms): 45 to 83 s each on one H200.", "HSE06 relaxation and single point, in our DFT code, 4 runs (168 to 169 atoms): 26 to 48 s each on one H200.", "r²SCAN force constants by finite differences, in our DFT code, 3 runs (169 atoms): 232 to 519 s each on 8 vCPUs (AMD EPYC).", "the molecule H₂ in each method, in our DFT code (2 atoms): 53 s on one H200.", "rough r²SCAN relaxations of a search, in our DFT code, 27 runs (168 to 169 atoms): 85 to 2,231 s each on 4 vCPUs (AMD EPYC, Intel Xeon).", "single points in HSE06, DD-PBE0, HISS, with the search for lower states, in our DFT code (169 atoms): 51 s on one H100.", "HSE06 relaxation and single point, in our DFT code (169 atoms): 28 s on one H100.", "single points in r²SCAN, HSE06, DD-PBE0, HISS, with the search for lower states, in our DFT code (168 atoms): 142 s on one H200.", "single points in HSE06, with the search for lower states, in our DFT code (168 atoms): 36 s on one H200."]}